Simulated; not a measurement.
{"material": "amorphous B₄₅N₄₅H₁₀ at 2.559 g/cm³", "nominal_atomic_percent": {"B": 45.0, "H": 10.0, "N": 45.0}, "how_its_cells_were_made": "Learned potentials (NEPs) cooled 6 melts of about 108 atoms (starting temperature 4000 K) at 8.8 to 35 K/ps, at the stated density. Of several coolings of each, the amorphous one of lowest energy was annealed by the learned potential PET-MAD. The amorphous ones were 4 from NEP89. VASP, in r²SCAN+rVV10 without spin, then relaxed each glass's atoms at 0 K. Springs hindered gas molecules from forming while it was hot. The density is an input. So fast a quench leaves far more dangling bonds than a real film has, and the composition may really crystallise or unmix.", "cell": "Number 1 of 4. One cell's values scatter about the glass's.", "atoms_in_the_cell": {"B": 48, "H": 11, "N": 49}, "structure": {"method": "A learned potential's quench, last relaxed in r²SCAN+rVV10 by our DFT code.", "cubic_cell_side_angstrom": 9.241, "positions_angstrom": {"B": [[4.12, 0.03, 6.07], [2.9, 3.71, 0.95], [8.46, 0.76, 6.45], [3.32, 5.8, 8.17], [4.44, 6.78, 5.86], [8.96, 7.04, 0.87], [6.16, 0.3, 2.15], [2.81, 7.68, 4.01], [4.78, 3.22, 2.68], [2.95, 2.78, 3.97], [8.97, 2.25, 4.75], [4.95, 7.26, 9.1], [3.78, 2.34, 6.04], [9.23, 9.11, 8.67], [4.61, 2.01, 8.17], [7.33, 0.53, 4.23], [8.92, 4.74, 4.43], [1.7, 4.81, 3.02], [2.48, 3.5, 7.61], [6.67, 6.47, 1.41], [1.52, 7.45, 8.69], [4.96, 8.93, 9.08], [6.99, 1.1, 8.35], [4.64, 5.34, 1.41], [6.46, 8.3, 6.03], [1.58, 5.23, 0.52], [1.71, 0.11, 2.57], [1.67, 3.71, 5.29], [0.28, 2.29, 8.09], [1.68, 1.36, 6.15], [4.89, 1.23, 4.1], [7.89, 4.9, 7.44], [7.25, 2.94, 3.07], [1.18, 5.5, 7.09], [2.04, 7.69, 6.33], [8.4, 6.08, 3.15], [3.99, 8.51, 2.11], [8.68, 6.98, 6.3], [1.1, 2.07, 1.2], [2.37, 0.56, 7.93], [6.43, 3.61, 8.4], [8.32, 3.5, 0.59], [0.4, 8.53, 4.57], [6.69, 5.87, 5.32], [5.48, 4.98, 7.23], [3.15, 1.08, 0.8], [7.09, 8.01, 8.93], [5.02, 6.54, 3.47]], "H": [[5.8, 3.22, 4.45], [8.49, 8.67, 2.87], [9.07, 3.09, 7.32], [9.09, 1.19, 2.64], [2.67, 5.98, 5.23], [5.39, 4.39, 8.42], [0.91, 6.37, 4.23], [3.24, 6.78, 0.91], [7.0, 4.34, 1.8], [6.42, 1.11, 6.03], [7.18, 0.67, 1.64]], "N": [[7.9, 1.94, 3.91], [1.65, 8.52, 3.74], [4.01, 2.14, 3.3], [2.47, 2.36, 5.32], [3.96, 6.29, 0.37], [7.64, 4.23, 8.72], [1.02, 6.58, 0.48], [7.16, 0.41, 5.82], [4.39, 5.82, 7.13], [5.0, 8.18, 6.1], [0.76, 1.12, 2.2], [6.35, 9.14, 8.49], [5.16, 8.94, 1.39], [5.96, 0.47, 3.57], [3.91, 7.5, 3.14], [6.7, 4.86, 6.56], [0.6, 5.67, 3.56], [4.3, 3.99, 1.53], [0.56, 7.76, 5.84], [3.89, 2.93, 7.3], [0.18, 2.7, 0.29], [1.68, 1.93, 7.61], [2.44, 4.13, 3.99], [8.49, 0.99, 7.94], [2.84, 9.22, 1.7], [0.22, 3.55, 4.9], [2.94, 6.96, 5.31], [7.74, 5.5, 4.27], [4.65, 1.3, 5.56], [6.33, 6.85, 0.04], [2.65, 9.2, 6.5], [1.83, 4.54, 1.68], [7.67, 3.58, 1.85], [8.05, 6.53, 1.85], [1.39, 8.89, 8.62], [7.28, 7.17, 5.99], [8.36, 8.68, 3.87], [6.06, 2.25, 8.32], [5.97, 3.42, 3.47], [5.3, 6.16, 4.78], [2.56, 4.51, 8.8], [1.87, 4.38, 6.58], [5.63, 5.98, 2.24], [2.5, 2.29, 0.94], [0.3, 1.15, 5.6], [8.45, 8.11, 0.05], [2.11, 6.71, 7.59], [3.9, 0.82, 8.75], [9.01, 5.75, 7.06]]}}, "density": {"method": "It's an input.", "g_per_cm3": 2.56}, "pressure": {"method": "The static pressure at that density, in r²SCAN+rVV10 by our DFT code.", "known_error": "It was within 1.5 GPa of VASP's in 19 films. It depends on the quench, and isn't a prediction of a deposited film's stress.", "gpa": 6.7}, "thermal_conductivity": {"method": "Calculated by the harmonic theory of Allen and Feldman, in r²SCAN+rVV10 without spin, by our plane-wave PAW DFT code. That relaxed the cell's atoms again at its volume, to 0.003 eV/Å, and found its force constants by perturbation theory, at 500 eV and the k-point (¼, ¼, ¼). They were interpolated to 4×4×4 wavevectors, with the long-ranged forces of the Born charges. A mode's diffusivity sums its couplings to the others by the heat flux, and we gave that sum's delta function a Gaussian's standard deviation of 2.4 meV, which is four spacings of the lower half of the modes. The modes have Bose–Einstein statistics, and the structure is frozen at every temperature. Anharmonicity, the long free paths of sound waves, any electrons' heat and a film's interfaces are left out.", "known_error": "It failed its check, and can read far too low. For 17 films of silicon nitride, silicon and carbon at room temperature, it gave a median 0.7 of the measured value, and 0.4 to 1.0 for eight in ten. It told them apart no better than one constant does. Hydrogenated silicon came out at a third of the measured value, and a bulk diamond-like carbon at under a tenth. Three carbon films read 0.8 to 1.5 at room temperature, and 0.4 to 0.9 at 100 K.", "cautions": ["Some of these results are doubtful; see the notes after them."], "at_300_k_w_per_m_k": 1.7, "along_x_y_and_z_at_300_k_w_per_m_k": [2.03, 1.54, 1.55], "by_temperature_w_per_m_k": {"100 K": 0.438, "150 K": 0.789, "200 K": 1.13, "250 K": 1.44, "300 K": 1.7, "400 K": 2.11, "500 K": 2.38, "600 K": 2.57}, "notes_on_the_results": {"cautions": ["In this cell, halving or doubling the Gaussian changes the value at 100 K by 20%."]}}, "dielectric_response": {"method": "Perturbation theory in r²SCAN+rVV10 by our DFT code, on a shifted 2×2×2 mesh, with the ions' part from the harmonic modes at Γ. One soft mode can dominate that part in a cell.", "known_error": "These weren't checked against measurements, and defect levels in a quenched cell's gap can inflate them. In 16 cells the electronic constant was a median 7% above that of a method in VASP, and the static one 11%.", "electronic_dielectric_constant": 4.37, "static_dielectric_constant": 7.15, "mean_born_charges_e": {"B": 2.1, "H": 0.21, "N": -2.1}}, "notes_on_the_results": {"remarks": ["2 of the 6 melts ended with crystallites or stacked layers, and are left out."]}, "run_times": ["r²SCAN+rVV10 relaxation, perturbation theory with a field and Allen–Feldman sums in our DFT code (108 atoms): 381 s on 16 vCPUs (AMD EPYC)."]}